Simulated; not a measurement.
{"formula": "Al4Sb3As", "space_group": "P-43m", "property": "a dopant's or impurity's charge states, levels and formation energy", "of": {"defect": "Sn on As's site"}, "series": ["Guests on As's site in Al4Sb3As (P-43m)", "Sn on As's site in different crystals"], "results": {"r²SCAN+rVV10": {"method": {"name": "r²SCAN+rVV10 supercell at one k-point, searched from several starting structures in PBEsol, corrected for its size, and set against HSE06's band edges, with the energies of the states that are stable or nearly so from a larger supercell of 96 atoms at four k-points", "program": "VASP 6.6.1 for the supercells and the alignment of the band edges, and our DFT code for the host's permittivities, gap in HSE06 and competing phases, with our own scripts for the search, the relaxations and the size correction", "known_error": "As it's run here, 23 levels of single acceptors were 0.20 eV from measured ones on average, or 48% of their mean depth, and mostly too deep. It gave no value for 1 more, which may be the harder ones. The tests of the method as it's run here weren't blind: the calculation, and our rules for which values count, were refined after results on those cases had been seen, though nothing was fitted to them. With earlier builds and no larger supercell, a blind test missed our pass mark on 15 acceptors, whose depths were 0.20 eV from measured ones on average (75% of the mean depth), and mostly too large. Formation energies were checked only for 8 interstitial 3d metals in Si, and were 0.43 eV (16%) from measured ones on average, and mostly too low.", "formation_energies": "They are VASP's, all raised by 0.01 eV, which is our DFT code's difference from it on single points at a charge of −1, each with its own elements. That is because VASP's PAW files here are lighter."}, "values": {"host_band_gap_in_HSE06_eV": 1.42, "stable_charges": [0, -1], "transition_levels": [{"charges": "0/-1", "above_valence_band_eV": 0.41, "below_conduction_band_eV": 1.01}], "formation_energy_with_fermi_level_at_valence_band_top_eV": {"0": 0.84, "-1": 1.25}, "formation_energy_with_fermi_level_in_mid_gap_eV": 0.53, "growth_for_these_energies": {"favours_the_defect": "most", "chemical_potentials_from_elements_at_0_K_eV": {"Sn": 0.0, "As": -1.22}, "in_equilibrium_with": ["the phases into which the crystal would decompose, in its place", "elemental Al", "elemental Sn", "solid AlAs from the Materials Project"]}, "unpaired_electrons": {"0": 1, "-1": 0}, "capture_of_a_carrier": {"check_of_the_relaxation_energy": {"method": "r²SCAN+rVV10 in VASP, on its own structures, corrected for each cell's size", "in_the_first_supercell_at_one_k_point_eV": 0.11, "in_96_atoms_with_four_k_points_eV": 0.05, "note": "With those four the defect's level is a partly filled band, which can hide a real Jahn–Teller distortion, so that cell's value may itself be too low."}, "doubt": "In r²SCAN+rVV10 a larger supercell with four k-points makes the relaxation energy 55% lower. With those four the defect's level is a partly filled band, which can hide a real Jahn–Teller distortion, so that cell's value may itself be too low. Neither cell's value is known to be right. This capture's own is the first cell's, so it and the distance, Huang–Rhys factor, barrier and emission that go with it can't be trusted. The zero-phonon line doesn't depend on it.", "charge_before": 0, "captures": "electron", "zero_phonon_line_eV": 1.02, "relaxation_energy_eV": 0.11, "mean_phonon_energy_meV": 32, "huang_rhys_factor": null, "classical_barrier_to_nonradiative_capture_eV": null, "emission_peak_if_radiative_eV": null, "emission_width_at_300_K_eV": null}}, "bader_charges": {"method": "Bader's partition of r²SCAN+rVV10's density in our DFT code, on VASP's structures and spins, in units of e. They are usually much smaller than formal charges.", "by_the_cell's_charge": {"0": {"guest": -1.61, "atom_that_it_replaces": -2.03, "nearest_neighbours": [{"element": "Al", "count": 4, "mean_charge": 1.76, "in_the_perfect_crystal": 1.91}]}, "−1": {"guest": -1.89, "atom_that_it_replaces": -2.03, "nearest_neighbours": [{"element": "Al", "count": 4, "mean_charge": 1.77, "in_the_perfect_crystal": 1.91}]}}}, "second_code": {"method": "Our DFT code repeated the stable states in r²SCAN+rVV10 as single points on VASP's structures and spins, with its own PAW files and its own energies of the elements. It then searched each for a lower electronic state, with the spin free and the atoms held. The structures, the band edges, any change in a larger supercell and any hydrogen-like estimate are taken from the first calculation, so those aren't checked.", "levels_above_valence_band": {"(0/−1)": {"VASP_eV": 0.41, "dft_eV": 0.42, "difference_as_percent_of_the_gap": 0.7}}, "formation_energy_from_the_elements_in_mid_gap": {"VASP_eV": 1.74, "dft_eV": 1.75, "difference_as_percent": 0.5}, "search_by_charge": {"0": "It found no state more than 0.05 eV lower.", "−1": "It found no state more than 0.05 eV lower."}}}, "HSE06": {"method": {"name": "HSE06 supercell at one k-point, with the atoms relaxed from where r²SCAN+rVV10 left them after a search in PBEsol, and corrected for its size, with r²SCAN+rVV10's changes of energy in a larger supercell of 96 atoms at four k-points", "program": "Our DFT code, after the semilocal runs in VASP 6.6.1, with our own scripts for the search, the relaxations and the size correction", "known_error": "As it's run here, 22 levels of single acceptors were 0.12 eV from measured ones on average, or 29% of their mean depth. It gave no value for 2 more, which may be the harder ones. The tests of the method as it's run here weren't blind: the calculation, and our rules for which values count, were refined after results on those cases had been seen, though nothing was fitted to them."}, "values": {"host_band_gap_eV": 1.42, "stable_charges": [0, -1], "transition_levels": [{"charges": "0/-1", "above_valence_band_eV": 0.29, "below_conduction_band_eV": 1.14}], "capture_of_a_carrier": {"check_of_the_relaxation_energy": {"method": "r²SCAN+rVV10 in VASP, on its own structures, corrected for each cell's size", "in_the_first_supercell_at_one_k_point_eV": 0.11, "in_96_atoms_with_four_k_points_eV": 0.05, "note": "With those four the defect's level is a partly filled band, which can hide a real Jahn–Teller distortion, so that cell's value may itself be too low."}, "doubt": "In r²SCAN+rVV10 a larger supercell with four k-points makes the relaxation energy 55% lower. With those four the defect's level is a partly filled band, which can hide a real Jahn–Teller distortion, so that cell's value may itself be too low. Neither cell's value is known to be right. This capture's own is the first cell's, so it and the distance, Huang–Rhys factor, barrier and emission that go with it can't be trusted. The zero-phonon line doesn't depend on it.", "charge_before": 0, "captures": "electron", "zero_phonon_line_eV": 1.14, "relaxation_energy_eV": 0.18, "mean_phonon_energy_meV": 32, "huang_rhys_factor": null, "classical_barrier_to_nonradiative_capture_eV": null, "emission_peak_if_radiative_eV": null, "emission_width_at_300_K_eV": null}}}, "DD-RSH-CAM": {"method": {"name": "DD-RSH-CAM supercell at one k-point, with the atoms relaxed from where r²SCAN+rVV10 left them after a search in PBEsol, and also from where the other hybrid did, and corrected for its size, with r²SCAN+rVV10's changes of energy in a larger supercell of 96 atoms at four k-points", "program": "Our DFT code, after the semilocal runs in VASP 6.6.1, with our own scripts for the search, the relaxations and the size correction", "known_error": "As it's run here, 20 levels of single acceptors were 0.53 eV from measured ones on average, or 122% of their mean depth, and mostly too deep. We count that as a miss. It gave no value for 4 more, which may be the harder ones. The tests of the method as it's run here weren't blind: the calculation, and our rules for which values count, were refined after results on those cases had been seen, though nothing was fitted to them."}, "values": {"host_band_gap_eV": 1.47, "stable_charges": [0, -1], "transition_levels": [{"charges": "0/-1", "above_valence_band_eV": 0.34, "below_conduction_band_eV": 1.13}], "capture_of_a_carrier": {"check_of_the_relaxation_energy": {"method": "r²SCAN+rVV10 in VASP, on its own structures, corrected for each cell's size", "in_the_first_supercell_at_one_k_point_eV": 0.11, "in_96_atoms_with_four_k_points_eV": 0.05, "note": "With those four the defect's level is a partly filled band, which can hide a real Jahn–Teller distortion, so that cell's value may itself be too low."}, "doubt": "In r²SCAN+rVV10 a larger supercell with four k-points makes the relaxation energy 55% lower. With those four the defect's level is a partly filled band, which can hide a real Jahn–Teller distortion, so that cell's value may itself be too low. Neither cell's value is known to be right. This capture's own is the first cell's, so it and the distance, Huang–Rhys factor, barrier and emission that go with it can't be trusted. The zero-phonon line doesn't depend on it.", "charge_before": 0, "captures": "electron", "zero_phonon_line_eV": 1.13, "relaxation_energy_eV": 0.16, "mean_phonon_energy_meV": 32, "huang_rhys_factor": null, "classical_barrier_to_nonradiative_capture_eV": null, "emission_peak_if_radiative_eV": null, "emission_width_at_300_K_eV": null}}}}, "formation_energy_from_the_elements_in_mid_gap": {"about": "The guest comes from its element at 0 K, and any atom that it replaces returns to its own, so no compound limits their chemical potentials. The Fermi level is in the middle of HSE06's gap, and each method has its own lowest charge there. The elements have r²SCAN's structures and magnetic orders in each method, but for weak moments and moves worth under 0.05 eV, and any change that r²SCAN found in a larger supercell is added in each. Unless it's noted otherwise, the r²SCAN and rev-vdW-DF2 values are VASP's, shifted by our DFT code's difference from it on single points in r²SCAN. The HSE06 value comes from the same code and supercells as its levels, with no dispersion forces. The rev-vdW-DF2 value comes from single points in VASP on r²SCAN's structures and spins, at each charge within 0.5 eV of the lowest in r²SCAN. HSE06's and rev-vdW-DF2's formation energies haven't been checked against measurements.", "r²SCAN+rVV10": {"program": "VASP, shifted towards our DFT code", "charge": -1, "energy_eV": 1.75}, "HSE06": {"program": "our DFT code", "charge": -1, "energy_eV": 1.72, "by_charge_with_fermi_level_at_valence_band_top_eV": {"0": 2.14, "−1": 2.43}}, "rev-vdW-DF2": {"program": "VASP, shifted towards our DFT code", "charge": -1, "energy_eV": 1.61}, "agreement": {"on_the_sign": "they agree", "spread_eV": 0.14, "spread_as_percent_of_the_mean_size": 8}}, "explaining_quantities": {"about": "These are for the first supercell, and the charges that came out stable, except those whose energy is only an estimate. Each functional relaxes from the last one's structure, and stops once it's predicted to gain under 8 meV more (16 in r²SCAN, after its first step), so distances may be a few hundredths of an Å off its own minimum, or still the last one's. One k-point can split bonds that should be equal, by as much as 6% for a soft centre in a narrow gap, and so a splitting of that size doesn't show a real distortion. A guest's move off its site may be false too. Orbitals are Kohn–Sham ones at the supercell's one k-point, which misses the band edges, and count from that functional's own valence-band top with no correction for the cell's charge, so they aren't transition levels. The nearest atoms needn't all be bonded.", "host_band_edges_on_r²SCAN+rVV10's_structure_with_the_mean_potentials_aligned": {"r²SCAN+rVV10": {"valence_band_top_eV": 0.0, "conduction_band_bottom_eV": 1.13}, "HSE06": {"valence_band_top_eV": -0.26}}, "host_static_permittivity_in_r²SCAN_principal_values": [11.3, 11.3, 11.3], "r²SCAN+rVV10": {"moments_and_shares": "within VASP's atomic spheres", "nearest_atoms_of_the_replaced_atom_Å": {"Al": [2.51, 2.51, 2.51, 2.51]}, "by_charge": {"0": {"no_atom_moved_in_this_functional": true, "nearest_atoms_Å": {"Al": [2.63, 2.63, 2.7, 2.7]}, "guest_off_its_site_Å": 0.05, "largest_move_of_a_host_atom_Å": 0.18, "the_cell's_moment_μB": 1, "moment_on_the_guest_μB": 0.15, "highest_filled_orbital": {"eV": -0.31, "percent_on_the_guest": 27}, "lowest_empty_orbital": {"eV": -0.08, "percent_on_the_guest": 30}}, "-1": {"no_atom_moved_in_this_functional": true, "nearest_atoms_Å": {"Al": [2.62, 2.63, 2.63, 2.63]}, "guest_off_its_site_Å": 0.01, "largest_move_of_a_host_atom_Å": 0.12, "the_cell's_moment_μB": 0, "highest_filled_orbital": {"eV": -0.23, "percent_on_the_guest": 24}, "lowest_empty_orbital": {"eV": 1.68, "percent_on_the_guest": 2}}}}, "HSE06": {"moments_and_shares": "Hirshfeld's and Voronoi's, in our DFT code", "nearest_atoms_of_the_replaced_atom_Å": {"Al": [2.51, 2.51, 2.51, 2.51]}, "by_charge": {"0": {"nearest_atoms_Å": {"Al": [2.64, 2.64, 2.73, 2.73]}, "guest_off_its_site_Å": 0.08, "largest_move_of_a_host_atom_Å": 0.19, "the_cell's_moment_μB": 1, "moment_on_the_guest_μB": 0.29, "highest_filled_orbital": {"eV": -0.31, "percent_on_the_guest": 18}, "lowest_empty_orbital": {"eV": 0.24, "percent_on_the_guest": 23}}, "-1": {"no_atom_moved_in_this_functional": true, "nearest_atoms_Å": {"Al": [2.63, 2.63, 2.63, 2.63]}, "guest_off_its_site_Å": 0.01, "largest_move_of_a_host_atom_Å": 0.12, "the_cell's_moment_μB": 0, "highest_filled_orbital": {"eV": -0.24, "percent_on_the_guest": 16}, "lowest_empty_orbital": {"eV": 2.01, "percent_on_the_guest": 1}}}}, "DD-RSH-CAM": {"moments_and_shares": "Hirshfeld's and Voronoi's, in our DFT code", "nearest_atoms_of_the_replaced_atom_Å": {"Al": [2.51, 2.51, 2.51, 2.51]}, "by_charge": {"0": {"nearest_atoms_Å": {"Al": [2.64, 2.65, 2.73, 2.73]}, "guest_off_its_site_Å": 0.07, "largest_move_of_a_host_atom_Å": 0.2, "the_cell's_moment_μB": 1, "moment_on_the_guest_μB": 0.27, "highest_filled_orbital": {"eV": -0.3, "percent_on_the_guest": 19}, "lowest_empty_orbital": {"eV": 0.33, "percent_on_the_guest": 22}}, "-1": {"no_atom_moved_in_this_functional": true, "nearest_atoms_Å": {"Al": [2.63, 2.63, 2.63, 2.63]}, "guest_off_its_site_Å": 0.01, "largest_move_of_a_host_atom_Å": 0.12, "the_cell's_moment_μB": 0, "highest_filled_orbital": {"eV": -0.24, "percent_on_the_guest": 16}, "lowest_empty_orbital": {"eV": 2.06, "percent_on_the_guest": 1}}}}}, "structure": {"host": {"relaxed_in": "r²SCAN+rVV10", "relaxed_by": "our DFT code", "cell": {"a": 6.035}, "sites": [["Al", "4e", 0.2401, 0.2401, 0.2401], ["Sb", "3c", 0, 0.5, 0.5], ["As", "1a", 0, 0, 0]], "starting_structure": "an ordered model of a disordered alloy, made by putting other elements into a structure from the Materials Project or the Crystallography Open Database and relaxing it with the learned potential PET-OMat"}, "defect_in_r²SCAN+rVV10": {"supercell_vectors_Å": [[-6.035, -6.035, 6.035], [-6.035, 6.035, 6.035], [-6.035, 0.0, -12.07]], "the_16_nearest_atoms_from_the_guest_by_charge_Å": {"0": [["Al", 1.54, -1.5, -1.52], ["Al", -1.55, -1.5, 1.52], ["Al", 1.52, 1.66, 1.5], ["Al", -1.52, 1.65, -1.5], ["Sb", 3.01, 0.05, 3.01], ["Sb", -3.01, 0.05, -3.01], ["Sb", 3.04, 0.05, -3.03], ["Sb", -3.04, 0.04, 3.03], ["Sb", -0.02, -3.02, 3.06], ["Sb", 0.01, -3.02, -3.06], ["Sb", 3.07, -3.03, -0.01], ["Sb", -3.07, -3.03, 0.01], ["Sb", -0.02, 3.12, 3.06], ["Sb", 0.01, 3.12, -3.06], ["Sb", -3.07, 3.13, 0.02], ["Sb", 3.07, 3.13, -0.02]], "-1": [["Al", 1.5, -1.54, -1.51], ["Al", -1.51, 1.52, -1.52], ["Al", 1.51, 1.52, 1.52], ["Al", -1.5, -1.54, 1.51], ["Sb", 3.05, -0.02, -3.03], ["Sb", -3.05, -0.03, 3.03], ["Sb", 3.04, 3.05, 0.01], ["Sb", -3.05, 3.05, -0.01], ["Sb", 3.04, 0.0, 3.06], ["Sb", -3.05, 0.0, -3.05], ["Sb", -0.01, 3.06, -3.06], ["Sb", 0.0, 3.06, 3.06], ["Sb", 3.05, -3.07, -0.01], ["Sb", -3.06, -3.07, 0.02], ["Sb", 0.01, -3.08, -3.06], ["Sb", -0.02, -3.08, 3.07]]}}}, "notes": {"on all the methods": ["Charges from +3 to −1 were calculated, in a supercell of 48 atoms whose images lie 10.5 Å apart. There, at one mean-value k-point, away from Γ, VASP relaxed 38 defect structures with PBEsol, and then, with r²SCAN+rVV10, the best at each charge that the defect held. A relaxation stops, often at its first step in the second functional, once it is predicted to gain under 4 meV more in the first or 8 meV in the second (16 after its first step), and that gain is counted. One that runs out of steps may have up to 50 meV left. The size correction (after Kumagai and Oba) uses a static permittivity of 11.3. Of the structures in PBEsol, 20 began from random distortions, at charges of +1, 0 and −1. Where PBEsol left other forms near the best there, the lowest few were relaxed in r²SCAN+rVV10 too. That stage found no clearly lower state that is counted.", "Only the nearest neighbours are listed, so longer bonds may be left out.", "Every value leaves out spin–orbit coupling, which in r²SCAN+rVV10 narrows the host's gap by 0.18 eV (16%).", "The host was relaxed with its symmetry kept. On a coarser k-mesh that both codes took, VASP's gap with the supercell's PAW files differs from our DFT code's in HSE06 by +0.018 eV (+1.3%), and in DD-RSH-CAM by +0.088 eV (+6.0%). The conduction-band bottom is set by our DFT code's gap, so depths below it from VASP's cells would change by as much against VASP's own.", "DD-RSH-CAM's share of exact exchange comes from the electronic permittivity in r²SCAN, and wasn't made self-consistent. Fitted to the screening in the random-phase approximation on r²SCAN's bands, its inverse range is 1.16 Å⁻¹.", "The search can still miss a lower structure. In 91 settled defects of a random sample, twelve further random starting structures at each charge that they held lowered the least energy at some Fermi level by over 0.1 eV in 11, in r²SCAN's first supercell. The median of those falls was 0.4 eV (17% of the gap), and the largest 1.9 eV. Counting unstable charges too, 27 of 424 states fell by over 0.1 eV. This record's values include no such further random structures.", "To scale any error here, 0.1 eV is 7% of this crystal's gap in HSE06. The tests and other runs of ours that the methods' notes cite mostly used earlier builds of the programs."], "on r²SCAN+rVV10": ["Aligned by the mean electrostatic potential, HSE06's valence-band top lies 0.26 eV below r²SCAN+rVV10's, and its conduction-band bottom 0.04 eV above r²SCAN+rVV10's, whose gap is 1.13 eV with the supercell's settings. Unless it is said below, a deep level stays put while those edges move, so its depth changes by that edge's shift.", "With r²SCAN+rVV10, VASP also relaxed the states that are stable or nearly so in a larger supercell, of 96 atoms whose images lie 14.8 Å apart, and corrected them likewise. That changed their energies by −0.18 eV at 0 and +0.04 eV at −1. In that cell they and the perfect crystal were last relaxed with four k-points in place of one, which by itself changed their energies by up to 0.07 eV. The results include those changes, while the structures and the relaxation that follows a capture are the first cell's. Any other charge takes the change of the nearest one that was repeated. Counting from the valence-band top, the first cell alone gave (0/−1) at 0.19 eV. A still larger cell might move (0/−1) by up to as much again, either way.", "No positive state was found to be stable in the gap (though the crossing (+1/0) lies only 0.33 eV inside the valence band).", "At a charge of −1, it has 4 Al at 2.63 Å, where As had 4 Al at 2.51 Å. At a charge of 0, with one unpaired electron and 31% of the atoms' spin on one Sn, it has 4 Al at 2.63 to 2.70 Å, where As had 4 Al at 2.51 Å.", "These energies put the crystal 26 meV per atom above its competing phases of other formulas, which is within the functional's error, so it is taken as level with them, which narrows the chemical potentials' range or fixes them.", "At a charge of 0 the defect can capture an electron from the conduction-band bottom, which frees 1.02 eV. The atoms then move, by 1.7 amu^½ Å in mass-weighted distance, and give 0.11 eV to phonons. By the forces that set off that motion, the phonons' mean energy is 32 meV. Any error in HSE06's gap passes into these energies. In our tests of an earlier version of this method in GaN, emission peaks were 0.15 to 0.9 eV too low, or 4 to 26% of its gap. In r²SCAN+rVV10 a larger supercell with four k-points makes the relaxation energy 55% lower. With those four the defect's level is a partly filled band, which can hide a real Jahn–Teller distortion, so that cell's value may itself be too low. Neither cell's value is known to be right. This capture's own is the first cell's, so it and the distance, Huang–Rhys factor, barrier and emission that go with it can't be trusted. The zero-phonon line doesn't depend on it.", "With the Fermi level less than 0.18 eV below the conduction-band bottom its energy is below zero, so it would form until it had pushed the Fermi level back.", "At a charge of +2 and +1, where it isn't stable, the last carriers may be the band's own, which only so small a cell holds near the defect.", "The chemical potentials rest on energies at 0 K in r²SCAN+rVV10, by our DFT code, of the elements, the host and any competing phases, each relaxed within its symmetry and searched for lower magnetic states in small cells. Those phases were picked from lists of known and predicted crystals by earlier calculations and learned potentials' estimates, so one may have been missed. Unmeasured cells that seem to be only the host with a little of the guest weren't counted."], "on HSE06": ["Our DFT code then relaxed the perfect cell and five of the defect's structures in HSE06, on the same lattice but without dispersion forces. The perfect cell's atoms moved by up to 0.01 Å, which gained 0.00 eV, and the defect's structures were given the same moves beforehand. The valence-band top and the gap of 1.42 eV are HSE06's by our DFT code for the crystal's own cell, whose atoms were relaxed likewise, but on a k-mesh and with its symmetry kept. That hardly changed the gap.", "At each structure's end our DFT code searched for a lower electronic state, with the net spin free. The atoms were held in that search, so it can miss a state that is lower only once they have moved. For the states that count it found none more than 0.03 eV lower.", "With r²SCAN+rVV10, VASP also relaxed the states that are stable or nearly so in a larger supercell, of 96 atoms whose images lie 14.8 Å apart, and corrected them likewise. That changed their energies by −0.18 eV at 0 and +0.04 eV at −1. In that cell they and the perfect crystal were last relaxed with four k-points in place of one, which by itself changed their energies by up to 0.07 eV. HSE06 wasn't run in that cell, and its energies at those charges are given the same changes. A still larger cell might move a level by up to as much again, either way. Any other charge takes the change of the nearest one that was repeated.", "As the Fermi level rises through the gap, the defect's charge goes from 0 to −1. (0/−1) lies 0.29 eV above the valence-band top and 1.14 eV below the conduction-band bottom. No positive state was found to be stable in the gap (though the crossing (+1/0) lies only 0.16 eV inside the valence band).", "Counting from the valence-band top, the study from r²SCAN+rVV10's energies, in the same gap, has (0/−1) at 0.41 eV.", "At a charge of −1, it has 4 Al at 2.63 Å, where As had 4 Al at 2.52 Å. At a charge of 0, with one unpaired electron, it has 4 Al at 2.64 to 2.73 Å, where As had 4 Al at 2.52 Å.", "At a charge of +1 it can rearrange, but the best such structure that was found misses being stable by 0.16 eV where it comes nearest: it has 3 Al at 2.65 Å, where As had 4 Al at 2.52 Å (of which 1 Al is now 3.63 Å away), and lies 0.4 Å off the site, and one Al atom has moved 0.7 Å away from the defect's site.", "The defect's own relaxation in HSE06 gained 0.15 eV at +2, 0.13 eV at +1, 0.01 eV at 0 and 0.00 eV at −1.", "At a charge of 0 the defect can capture an electron from the conduction-band bottom, which frees 1.14 eV. The atoms then move, by 2.1 amu^½ Å in mass-weighted distance, and give 0.18 eV to phonons. Of that relaxation, 0.02 eV is the correction for the cell's size, mostly for the ions' polarisation beyond it. The motion and its forces are only those within the cell. By the forces that set off that motion, the phonons' mean energy is 32 meV. Any error in HSE06's gap passes into these energies. This hybrid's light, as it's calculated here, wasn't checked against measurement. In r²SCAN+rVV10 a larger supercell with four k-points makes the relaxation energy 55% lower. With those four the defect's level is a partly filled band, which can hide a real Jahn–Teller distortion, so that cell's value may itself be too low. Neither cell's value is known to be right. This capture's own is the first cell's, so it and the distance, Huang–Rhys factor, barrier and emission that go with it can't be trusted. The zero-phonon line doesn't depend on it."], "on DD-RSH-CAM": ["Our DFT code then relaxed the perfect cell and six of the defect's structures in DD-RSH-CAM, on the same lattice but without dispersion forces. The perfect cell's atoms hardly moved. The valence-band top and the gap of 1.47 eV are DD-RSH-CAM's by our DFT code for the crystal's own cell, whose atoms were relaxed likewise, but on a k-mesh and with its symmetry kept. That hardly changed the gap. DD-RSH-CAM's share of exact exchange falls from 100% at short range to 10% at long range, which is the inverse of the crystal's electronic permittivity, and is half way between at 0.4 Å.", "At each structure's end our DFT code searched for a lower electronic state, with the net spin free. The atoms were held in that search, so it can miss a state that is lower only once they have moved. For the states that count it found none more than 0.03 eV lower.", "At a charge of +1 the defect was also relaxed from the structure and spin that it has in HSE06, which gave no clearly lower state that it holds tightly.", "With r²SCAN+rVV10, VASP also relaxed the states that are stable or nearly so in a larger supercell, of 96 atoms whose images lie 14.8 Å apart, and corrected them likewise. That changed their energies by −0.18 eV at 0 and +0.04 eV at −1. In that cell they and the perfect crystal were last relaxed with four k-points in place of one, which by itself changed their energies by up to 0.07 eV. DD-RSH-CAM wasn't run in that cell, and its energies at those charges are given the same changes. A still larger cell might move a level by up to as much again, either way. Any other charge takes the change of the nearest one that was repeated.", "As the Fermi level rises through the gap, the defect's charge goes from 0 to −1. (0/−1) lies 0.34 eV above the valence-band top and 1.13 eV below the conduction-band bottom. No positive state was found to be stable in the gap (though the crossing (+1/0) lies only 0.13 eV inside the valence band).", "Counting from the valence-band top, the study from r²SCAN+rVV10's energies, in HSE06's gap of 1.4 eV, has (0/−1) at 0.41 eV. That puts (0/−1) 1.02 eV below HSE06's conduction-band bottom.", "At a charge of −1, it has 4 Al at 2.63 Å, where As had 4 Al at 2.51 Å. At a charge of 0, with one unpaired electron, it has 4 Al at 2.64 to 2.73 Å, where As had 4 Al at 2.51 Å.", "The defect's own relaxation in DD-RSH-CAM gained 0.10 eV at +2, 0.02 eV at +1, 0.01 eV at 0 and 0.00 eV at −1.", "At a charge of 0 the defect can capture an electron from the conduction-band bottom, which frees 1.13 eV. The atoms then move, by 2.1 amu^½ Å in mass-weighted distance, and give 0.16 eV to phonons. By the forces that set off that motion, the phonons' mean energy is 32 meV. Any error in DD-RSH-CAM's gap passes into these energies. This hybrid's light, as it's calculated here, wasn't checked against measurement. In r²SCAN+rVV10 a larger supercell with four k-points makes the relaxation energy 55% lower. With those four the defect's level is a partly filled band, which can hide a real Jahn–Teller distortion, so that cell's value may itself be too low. Neither cell's value is known to be right. This capture's own is the first cell's, so it and the distance, Huang–Rhys factor, barrier and emission that go with it can't be trusted. The zero-phonon line doesn't depend on it."]}, "run_times": ["HSE06 single point, with a search for lower states, in our DFT code, 2 runs (48 atoms): 58 to 87 s each on 8 vCPUs (AMD EPYC, Intel Xeon).", "HSE06 relaxation, with a search for lower states, in our DFT code (48 atoms): 15 s on one H200.", "HSE06 band edges of the host in our DFT code (8 atoms): 7 s on 16 vCPUs (AMD EPYC).", "HSE06 relaxation of the host's own cell in our DFT code (8 atoms): 12 s on 8 vCPUs (Intel Xeon).", "HSE06 band edges of the host in our DFT code (8 atoms): 7 s on 8 vCPUs (AMD EPYC).", "HSE06 relaxation, with a search for lower states, in our DFT code, 5 runs (48 atoms): 204 to 1,048 s each on 8 vCPUs (AMD EPYC, Intel Xeon).", "DD-RSH-CAM single point, with a search for lower states, in our DFT code, 2 runs (48 atoms): 90 to 124 s each on 8 vCPUs (AMD EPYC, Intel Xeon).", "DD-RSH-CAM relaxation, with a search for lower states, in our DFT code, 7 runs (48 atoms): 78 to 1,796 s each on 8 vCPUs (AMD EPYC, Intel Xeon).", "DD-RSH-CAM band edges of the host in our DFT code (8 atoms): 8 s on 16 vCPUs (AMD EPYC).", "DD-RSH-CAM relaxation of the host's own cell in our DFT code (8 atoms): 22 s on 8 vCPUs (Intel Xeon).", "DD-RSH-CAM band edges of the host in our DFT code (8 atoms): 44 s on 8 vCPUs (Intel Xeon).", "HSE06 single point of a reference in our DFT code, 2 runs (2 atoms): 12 to 28 s each on 8 vCPUs (AMD EPYC).", "r²SCAN+rVV10 single point, with a search for lower states, in our DFT code, 3 runs (48 atoms): 74 to 94 s each on 8 vCPUs (Intel Xeon).", "r²SCAN+rVV10 single point of a reference in our DFT code, 2 runs (2 atoms): 8 s each on 8 vCPUs (AMD EPYC, Intel Xeon)."]}